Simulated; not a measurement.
{"formula": "ZrNi3", "space_group": "R-3m", "property": "electric field gradients and quadrupole couplings", "method": {"name": "r²SCAN", "program": "our DFT code", "known_error": "In our tests on 74 crystals, 83 quadrupole couplings of various elements lay typically 10% from the measured ones, and within 25% four times in five, though small ones can be far off."}, "notes": ["The gradients are for atoms at rest. Vzz is the tensor's principal value of largest size. A coupling is the size of eQVzz/h, for the isotope's tabulated quadrupole moment Q (Stone, IAEA, INDC(NDS)-0833, 2021). A site's number counts its element's sites in the structure's order."], "caution": "Some of these results are doubtful; see the notes after them.", "values": {"sites": {"Zr1": {"Vzz_1e21_V_per_m2": -3.39, "asymmetry": 0.0, "isotope": "91Zr", "quadrupole_coupling_size_MHz": 14.4, "highest_NQR_line_MHz": 4.33}, "Zr2": {"Vzz_1e21_V_per_m2": -1.78, "asymmetry": 0.0, "isotope": "91Zr", "quadrupole_coupling_size_MHz": 7.58, "highest_NQR_line_MHz": 2.28}, "Ni1": {"Vzz_1e21_V_per_m2": -3.74, "asymmetry": 0.65, "Vzz_axis": "at 38° to its shortest bond (to Ni)", "isotope": "61Ni", "quadrupole_coupling_size_MHz": 14.7, "highest_NQR_line_MHz": 7.84}, "Ni2": {"Vzz_1e21_V_per_m2": -2.8, "asymmetry": 0.97, "Vzz_axis": "at 86° to its shortest bond (to Ni)", "isotope": "61Ni", "quadrupole_coupling_size_MHz": 11.0, "highest_NQR_line_MHz": 6.29}}}, "structure": {"cell": {"a": 5.267, "c": 19.2}, "sites": [["Zr", "3a", 0, 0, 0], ["Zr", "6c", 0, 0, 0.2183], ["Ni", "9e", 0.5, 0, 0], ["Ni", "18h", 0.1541, 0.8459, 0.5568]], "relaxed_in": "r²SCAN", "starting_structure": "a calculated one from the Alexandria database"}, "ground_state": {"method": "r²SCAN", "program": "our DFT code", "energy_above_hull_meV_per_atom": 0, "magnetic_order": "none"}, "notes_on_the_results": {"notes": ["By Löwdin's projections, Ni1's d orbitals hold 8.87 electrons, and dxy + dx²−y² − (dxz + dyz)/2 − dz² is −0.01, with z along the axis of Vzz; Ni2's d orbitals hold 8.86 electrons, and dxy + dx²−y² − (dxz + dyz)/2 − dz² is −0.02, with z along the axis of Vzz. These counts move charge from anions to cations, so they compare only between sites with like neighbours, and to about 0.03 electron. A positive imbalance makes Vzz more positive, but uneven p orbitals, which aren't counted, often outweigh it.", "The gradient at Ni1 and Ni2 is less sure than the known error says. In our repeats of gradients over 0.3 × 10²¹ V/m² that passed our other checks, our DFT code's and VASP's sizes differed by over a quarter at 17 of 48 sites of Ni and 12 of 44 of Ir, against 4% of all others.", "At Zr1 and Zr2, a coarser mesh of k-points may change the gradient by up to a quarter, or by 0.04 × 10²¹ V/m² where it is small.", "Where the asymmetry is near 1, Vzz's sign and axis say little."]}, "run_times": {"this_property": ["Our DFT code, r²SCAN single point with electric field gradients (12 atoms, 1,600 k-points): 22 s on 16 vCPUs (Intel Xeon).", "Our DFT code, r²SCAN single point with electric field gradients (12 atoms, 675 k-points): 50 s on 4 vCPUs (Intel Xeon).", "Our DFT code, r²SCAN single point (12 atoms, 675 k-points): 64 s on 4 vCPUs (Intel Xeon).", "Together these used 13 vCPU-minutes."]}}